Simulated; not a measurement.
{"formula": "YMnS3", "space_group": "Pnma", "property": "orbital make-up of the electronic states", "method": {"name": "r²SCAN, with Löwdin's projections of the states", "program": "our DFT code", "known_error": "In our tests on 61 crystals, our DFT code and VASP agreed within 0.05 eV on a centre and 1 point on a share nine times in ten, but another choice of orbitals often changes a share by 10 to 60% of itself, and typically moves a centre by 0.1 eV, or by 0.3 for an early metal's d and 0.7 for a metal's p."}, "notes": ["Our DFT code projects the states on free atoms' orbitals, made orthogonal by Löwdin's method, and our own script averages over energy, so counts and shares are approximate.", "A shell's centre is the mean energy of the middle 80% of its filled states, over all its element's atoms, and its marks are the means around their 10% and 90% points. Its count includes its share of the bonds, so a formally empty shell has one too.", "Energies are from the Fermi level, and states are counted down to −12 eV, or −17 for Y 4d and S 3p. A shell may have gaps between its marks, so its centre is a mean and needn't be a level. Weight in a distant band can pull a mark far out, and the centre too.", "Densities of states are of both spins, and are converged to about 5%, except beside narrow peaks and in dips. Those at the Fermi level are averaged over about 0.1 eV, so beside a steep edge they take in its tail.", "The rest of the states lies in shells that aren't named, such as most elements' outer s, or in no orbital, as between the atoms. Most metals' empty p shells aren't projected on, so their neighbours' counts and shares take in part of that weight.", "The d shell of Y is wide enough to take in part of the neighbours' states, so its weight in the filled states and at the Fermi level can be too high.", "The remaining notes are on the crystal's structure and ground state.", "Without a U, r²SCAN can turn an insulating sulfide or selenide with moments into a metal, as r²SCAN did GaV₄S₈ in our tests, though most such metals had no gap in HSE06 either.", "r²SCAN can give a metal moments that are too large, or that the real one lacks, and can choose the wrong order."], "caution": "The crystal's structure or ground state is in some doubt; see the notes after the results.", "structure": {"cell": {"a": 7.717, "b": 3.794, "c": 12.698}, "sites": [["Y", "4c", 0.085, 0.25, 0.1686], ["Mn", "4c", 0.3463, 0.25, 0.9491], ["S", "4c", 0.2004, 0.25, 0.7881], ["S", "4c", 0.3465, 0.25, 0.5118], ["S", "4c", 0.4767, 0.25, 0.1138]], "relaxed_in": "r²SCAN", "starting_structure": "a calculated one from the Alexandria database"}, "values": {"filled_shells": {"Y 4d": {"electrons_per_atom": 1.8, "centre_eV": null, "lower_mark_eV": null, "upper_mark_eV": -1.7}, "Mn 3d": {"electrons_per_atom": 5.3, "centre_eV": -3.55, "lower_mark_eV": -5.2, "upper_mark_eV": -1.5}, "S 3p": {"electrons_per_atom": 4.8, "centre_eV": -3.48, "lower_mark_eV": -5.6, "upper_mark_eV": -1.4}}, "states_at_the_fermi_level_per_eV_per_atom": 0.15, "mean_states_per_eV_per_atom_in_ranges_from_the_fermi_level": {"−1.5 to 0 eV": 0.28, "−0.3 to 0 eV": 0.3, "0 to 0.3 eV": 0.21, "0 to 1.5 eV": 0.19}, "shares_at_the_fermi_level_percent": {"S 3p": 60, "Mn 3d": 28, "Y 4d": 7, "the rest": 5}, "states_at_the_fermi_level_per_eV_per_atom_of_its_element": {"Y 4d": 0.053, "Mn 3d": 0.21, "S 3p": 0.15}}, "ground_state": {"method": "r²SCAN", "program": "our DFT code", "energy_above_hull_meV_per_atom": 82, "magnetic_order": "antiferromagnetic", "kind_of_order_is_decided_in_this_method": false}, "notes_on_the_results": {"notes": ["Part of Y 4d lies far down, among the s bands, which pull its lower mark down to −13.0 eV, and can pull its centre too, which comes out at −4.70 eV, so neither is given as a value.", "Within 1.5 eV of the Fermi level the density of states, per eV and atom and averaged over about 0.1 eV, is highest (0.60) at +0.35 eV. It stays above half of that from +0.23 to +0.47 eV. Within 1.5 eV of the Fermi level it is lowest (0.008) at +0.80 eV.", "The remaining notes are on the crystal's structure and ground state.", "Another structure of this formula, one from Alexandria in space group Pnma too but with its atoms arranged differently, lies 67 meV per atom below the crystal.", "The magnetic order is undecided, since the lowest states are too close to rank with confidence.", "Against the structure on which the magnetic orders were first compared, the lowest one's relaxation shifts atoms by up to 0.05 Å."]}, "run_times": {"this_property": ["Our DFT code, r²SCAN single point with density of states (20 atoms, 135 k-points, 918-point k-mesh for the density of states, spin-polarised): 3.5 min on 16 vCPUs (AMD EPYC)."]}}